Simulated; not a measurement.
{"formula": "Mn2PtBr8", "space_group": "C2/m", "property": "electric field gradients and quadrupole couplings", "method": {"name": "r²SCAN+U+rVV10 (U = 1.7 eV on Mn)", "program": "dft", "known_error": "In our tests on 74 crystals, none a known magnet or with a U, 83 quadrupole couplings lay typically 10% from the measured ones, but small ones can be far off, and in four salts with nearly degenerate d orbitals Fe's Mössbauer splittings were mostly 1.6 to 3 times too large."}, "notes": ["The gradients are for atoms at rest. Vzz is the tensor's principal value of largest size. A coupling is the size of eQVzz/h, for the isotope's tabulated quadrupole moment Q (Stone, IAEA, INDC(NDS)-0833, 2021). A site's number counts its element's sites in the structure's order.", "Spin–orbit coupling is left out, which can move the gradients at and beside Pt. In our tests it moved some heavy elements' by next to nothing, and Bi's in Bi₂Se₃ by over half.", "The gradients are those of the magnetic state, whose order, uneven filling of the orbitals or slight distortion can give a site a gradient or an asymmetry that the structure's symmetry forbids. Where it makes a site's atoms differ, the largest is given. An NQR line leaves out the hyperfine field of that order, which would split it.", "The remaining notes are on the crystal's structure and ground state.", "In our tests on five chlorides and bromides, the gap in r²SCAN with a U was up to 1.5 eV too narrow.", "r²SCAN+U+rVV10 can choose the wrong magnetic order, or give one to a crystal that really has none."], "structure": {"cell": {"a": 13.706, "b": 7.131, "c": 6.643, "beta": 92.14}, "sites": [["Mn", "4i", 0.1538, 0, 0.4694], ["Pt", "2a", 0, 0, 0], ["Br", "4i", 0.1649, 0, 0.8539], ["Br", "4i", 0.3258, 0, 0.3884], ["Br", "8j", 0.0597, 0.2433, 0.244]], "relaxed_in": "r²SCAN+U+rVV10 (U = 1.7 eV on Mn)", "starting_structure": "a calculated one from the Alexandria database"}, "values": {"sites": {"Mn": {"Vzz_1e21_V_per_m2": 4.15, "asymmetry": 0.54, "isotope": "55Mn", "quadrupole_coupling_size_MHz": 33.1, "highest_NQR_line_MHz": 9.46}, "Pt": {"Vzz_1e21_V_per_m2": null}, "Br1": {"Vzz_1e21_V_per_m2": 51.3, "asymmetry": 0.58, "Vzz_axis": "towards a neighbouring Pt", "isotope": "79Br", "quadrupole_coupling_size_MHz": 383, "highest_NQR_line_MHz": 202}, "Br2": {"Vzz_1e21_V_per_m2": 13.1, "asymmetry": 0.01, "Vzz_axis": "towards a neighbouring Mn", "isotope": "79Br", "quadrupole_coupling_size_MHz": 97.5, "highest_NQR_line_MHz": 48.8}, "Br3": {"Vzz_1e21_V_per_m2": 49.2, "asymmetry": 0.52, "Vzz_axis": "towards a neighbouring Pt", "isotope": "79Br", "quadrupole_coupling_size_MHz": 367, "highest_NQR_line_MHz": 192}}}, "ground_state": {"method": "r²SCAN+U+rVV10", "program": "dft", "energy_above_hull_meV_per_atom": 77, "magnetic_order": "antiferromagnetic"}, "notes_on_the_results": {"notes": ["In 10²¹ V/m², Vzz comes out as +4.36 (asymmetry 0.41) at Pt. That isn't given as a value, since it's what is left of large parts that cancel, on which our codes have disagreed.", "By Löwdin's projections, Br1's p orbital along the axis of Vzz holds 1.49 electrons, and the two across it 1.91 each on average; Br2's p orbital along the axis of Vzz holds 1.78 electrons, and the two across it 1.90 each on average; Br3's p orbital along the axis of Vzz holds 1.49 electrons, and the two across it 1.91 each on average. These counts move charge from anions to cations, so they compare only between sites with like neighbours, and to about 0.03 electron. In our tests such counts followed large changes of a gradient, but not always those of about 10%."]}, "run_times": {"this_property": ["r²SCAN+U+rVV10 single point with electric field gradients (22 atoms, 72 k-points, spin-polarised): 69 s on 16 vCPUs (Intel Xeon).", "r²SCAN+U+rVV10 single point (22 atoms, 72 k-points, spin-polarised): 73 s on 16 vCPUs (Intel Xeon).", "Together these used 38 vCPU-minutes."]}}